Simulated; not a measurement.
{"formula": "Rb4UPu3Te8", "space_group": "R-3m", "property": "relaxed structure and formation energy", "method": {"name": "r²SCAN+rVV10", "program": "dft", "known_error": "On compounds of Pa to Cm in our tests, with or without rVV10, it missed over 50 measured formation enthalpies by 0.07 to 0.08 eV per atom and 147 volumes by 2.2% on average."}, "notes": ["A learned potential took the relaxation's first steps, and DFT finished it. No distortion of lower symmetry was looked for, except any that an order of spins or orbitals brings, so the crystal may be unstable against one.", "The hull is built from a list of measured and predicted phases of these elements, in the same method. Most of those were relaxed by a learned potential and then loosely by DFT, which in a few left the potential's cell as it was.", "In our tests the cohesive energies of Th to Cm missed by up to 1 eV per atom.", "The density takes Pu's mass number as 244.", "A label such as Rb1 counts that element's sites, in the structure's order.", "The formation energy is relative to bcc Rb, α-U, distorted δ-Pu (not its usual form, antiferromagnetic in r²SCAN+rVV10, unlike the real metal) and trigonal Te.", "Our list of phases has no other structure of this formula, so none was compared.", "A partly filled 5f shell has several states in r²SCAN, and a calculation can end in one that is up to 0.1 eV per atom above the lowest, with another gap and another ranking of the magnetic orders. In our tests, r²SCAN's volumes for metals with moments on uranium, plutonium or americium ran from 6% too small to 15% too large.", "The moments on uranium and plutonium are the spins alone, without the orbital moment, which opposes the spin and is usually as large or larger. The real moments on uranium and plutonium, and their order, may be quite different, and in many such metals they vanish. With five 5f electrons plutonium's real moment is about 1 μB at most, and with six it is zero, so a larger spin here doesn't mean a larger real moment.", "Uranium and plutonium have no stable isotopes, so this crystal is radioactive.", "r²SCAN+rVV10 can choose the wrong magnetic order, or give one to a crystal that really has none."], "caution": "Some of these results are doubtful; see the notes after them.", "values": {"formation_energy_eV_per_atom": -1.41, "energy_above_hull_meV_per_atom": 0, "cohesive_energy_eV_per_atom": 3.94, "band_gap_eV": 0.05, "density_g_per_cm3": 6.26, "volume_Å3_per_atom": 38.7, "magnetic_order": "antiferromagnetic", "kind_of_order_is_decided_in_this_method": false, "net_moment_μB_per_formula_unit": 0.0, "dimensions_of_bonding": 3, "is_polar": false, "nearest_neighbours_Å": {"Pu–Te": 3.16, "U–Te": 3.17, "Rb–Te": 3.63}, "neighbours": {"Rb1": "6 Te at 3.64 Å [RbTe₆ octahedron, angles 79 to 101°]", "Rb2": "6 Te (4 at 3.63 and 2 at 3.64 Å) [RbTe₆ octahedron, angles 79 to 101°]", "U": "6 Te at 3.17 Å [UTe₆ octahedron, angles 87 to 93°]", "Pu": "6 Te (2 at 3.16 and 4 at 3.17 Å) [PuTe₆ octahedron, angles 86 to 94°]", "Te1": "3 Pu at 3.16 Å and 3 Rb at 3.64 Å", "Te2": "1 U at 3.17 Å, 2 Pu at 3.17 Å and 3 Rb (2 at 3.63 and 1 at 3.64 Å)"}, "lowest_mixture_of_other_formulas": [{"formula": "Rb3UPu2Te6", "space_group": "C2/m", "share_of_atoms": 0.75, "formation_energy_eV_per_atom": -1.391, "structure_is_from": "Alexandria"}, {"formula": "RbPuTe2", "space_group": "R-3m", "share_of_atoms": 0.25, "formation_energy_eV_per_atom": -1.453, "structure_is_by_analogy": true}], "energy_above_that_mixture_meV_per_atom": -3}, "structure": {"cell": {"a": 9.244, "c": 25.104}, "sites": [["Rb", "3a", 0, 0, 0], ["Rb", "9e", 0.5, 0, 0], ["U", "3b", 0, 0, 0.5], ["Pu", "9d", 0.5, 0, 0.5], ["Te", "6c", 0, 0, 0.2344], ["Te", "18h", 0.1664, 0.8336, 0.5683]], "relaxed_in": "r²SCAN+rVV10", "before_relaxation": {"source": "a calculated one from the Alexandria database", "space_group": "R-3m", "cell": {"a": 9.195, "c": 25.546}, "sites": [["Rb", "3a", 0, 0, 0], ["Rb", "9e", 0.5, 0, 0], ["U", "3b", 0, 0, 0.5], ["Pu", "9d", 0.5, 0, 0.5], ["Te", "6c", 0, 0, 0.2334], ["Te", "18h", 0.1639, 0.8361, 0.5665]]}}, "notes_on_the_results": {"notes": ["Its opposed spins lie so far apart that its lead over parallel ones probably comes from another filling of the orbitals, and not from their coupling, so the kind of order isn't decided.", "Through its 6 Te, U shares edges with 6 Pu. Through its 6 Te, Pu shares edges with 2 U and 4 Pu. That count leaves out Rb.", "The relaxed crystal is itself among the listed phases, one from Alexandria.", "Whether the band gap is direct is left open, since the calculated cell, of 64 atoms, is nearly 16 copies of a smaller one, whose bands it folds together. Spin–orbit coupling, which is left out, splits the 5f bands of uranium and plutonium, and may change the band gap markedly.", "Its bands and formation energy have no values with spin–orbit coupling, since the further runs for that didn't find the crystal's gap again, even without the coupling. In r²SCAN+rVV10 their gaps are none with it and 0.26 eV without it, on their own k-mesh.", "In r²SCAN+rVV10, a gap as narrow as this crystal's is often half the real one, or less."]}, "run_times": {"relaxation_and_ground_state": ["The learned potential PET-OMat, first guess at the structure, which DFT may not use (16 atoms): 10 s on 4 vCPUs (Intel Xeon).", "r²SCAN+rVV10 single point (16 atoms, 16 k-points, spin-polarised): 5.7 min on 4 vCPUs (Intel Xeon).", "r²SCAN+rVV10 single point, 14 runs (spin-polarised, light settings): from 1.7 min (16 atoms, 108 k-points) to 44 min (64 atoms, 16 k-points) on 16 vCPUs (Intel Xeon), summing to 2.4 h.", "r²SCAN+rVV10 relaxation (16 atoms, 4×4×4 k-mesh, spin-polarised, 8 steps): 10 min on 16 vCPUs (Intel Xeon).", "r²SCAN+rVV10 relaxation, 4 runs (spin-polarised, 4 steps): from 22 min (16 atoms, 432 k-points) to 4.6 h (32 atoms, 256 k-points) on 32 vCPUs (Intel Xeon), summing to 6.9 h.", "r²SCAN+rVV10 relaxation, with its SCF unconverged, 2 runs (16 atoms, spin-polarised): 12 min (432 k-points) and 17 min (8×8×8 k-mesh) on 16 vCPUs (Intel Xeon).", "r²SCAN+rVV10 single point with band energies, 3 runs (64 atoms, spin-polarised): from 15 min (16 k-points, bands at 9 k-points) to 25 min (128 k-points, bands at 22 k-points) on 32 vCPUs (AMD EPYC), summing to 66 min.", "r²SCAN+rVV10 single point with band energies, with its SCF unconverged (64 atoms, 16 k-points, bands at 9 k-points, spin-polarised): 13 min on 16 vCPUs (Intel Xeon).", "r²SCAN+rVV10+SOC single point with band energies (64 atoms, 16 k-points, bands at 9 k-points): 3.7 h on 32 vCPUs (AMD EPYC).", "Together these used 427 vCPU-hours."]}}